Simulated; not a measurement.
{"material": "amorphous La₄₀Sr₃₆Zr₂₄ oxide", "nominal_atomic_percent": {"La": 16.39, "O": 59.02, "Sr": 14.75, "Zr": 9.84}, "how_its_cells_were_made": "The learned potential PET-MAD-S 1.6 cooled 6 melts of about 100 atoms (starting temperature 3900 to 4500 K) at 85 to 280 K/ps, with its pressure corrected to DFT's, to 45% of their starting temperature, and then to 300 K in a few ps. VASP, in r²SCAN+rVV10 without spin, then relaxed each glass's atoms and volume at 0 K. Springs kept the hot anions from pairing. So fast a quench leaves more disorder than a real glass has, and the composition may really crystallise or unmix.", "cell": "Number 1 of 6. One cell's values scatter about the glass's.", "atoms_in_the_cell": {"La": 16, "O": 59, "Sr": 15, "Zr": 10}, "structure": {"method": "A learned potential's quench, last relaxed in r²SCAN+rVV10 by our DFT code.", "cubic_cell_side_angstrom": 11.879, "positions_angstrom": {"La": [[1.93, 2.92, 2.74], [10.39, 3.9, 6.11], [7.11, 9.54, 2.42], [10.15, 9.8, 8.05], [6.14, 6.55, 5.54], [4.45, 0.86, 8.09], [3.67, 9.02, 11.83], [7.99, 5.88, 2.39], [5.99, 6.51, 11.12], [9.41, 8.08, 4.98], [6.49, 9.15, 8.28], [5.76, 0.03, 11.36], [2.09, 5.95, 11.82], [5.47, 4.21, 8.36], [1.21, 0.43, 5.8], [0.2, 6.67, 8.39]], "O": [[4.77, 8.43, 6.94], [10.41, 5.54, 1.54], [0.45, 1.88, 10.18], [0.79, 2.97, 6.43], [8.69, 7.89, 9.28], [6.15, 1.38, 6.65], [3.07, 3.9, 4.4], [7.73, 7.51, 0.77], [11.83, 11.6, 7.86], [4.24, 4.81, 10.29], [6.17, 4.91, 3.68], [7.24, 4.87, 6.88], [7.04, 4.52, 0.57], [5.62, 10.57, 3.91], [6.09, 11.33, 9.14], [11.56, 3.64, 3.69], [5.82, 8.93, 10.76], [3.64, 1.7, 1.74], [4.2, 5.52, 6.48], [9.52, 2.35, 10.51], [3.9, 1.48, 10.37], [7.34, 7.62, 3.78], [8.98, 2.14, 4.54], [3.11, 7.65, 9.81], [4.18, 6.77, 0.84], [9.99, 2.14, 7.59], [2.11, 10.44, 10.81], [0.12, 5.58, 10.55], [1.38, 8.22, 0.56], [7.85, 7.59, 6.71], [0.08, 11.34, 0.71], [7.59, 11.05, 0.73], [2.12, 5.38, 8.1], [10.34, 9.13, 0.38], [0.78, 5.74, 5.48], [2.87, 7.82, 4.4], [1.95, 3.49, 0.32], [11.57, 7.75, 3.7], [11.17, 8.22, 6.62], [1.49, 5.36, 2.33], [10.09, 5.51, 7.76], [8.2, 10.54, 7.1], [9.7, 5.73, 4.3], [9.79, 2.26, 1.57], [3.07, 0.43, 4.24], [9.71, 11.52, 9.73], [0.04, 0.69, 3.65], [11.72, 8.78, 9.66], [2.95, 11.4, 7.07], [6.86, 1.89, 0.27], [9.03, 10.09, 3.68], [7.77, 5.09, 9.88], [6.56, 2.52, 9.54], [5.81, 6.65, 8.63], [1.05, 10.0, 5.05], [5.98, 1.41, 3.54], [2.02, 7.94, 7.17], [4.49, 10.86, 1.24], [3.55, 2.99, 7.35]], "Sr": [[7.87, 0.92, 8.22], [3.72, 9.88, 5.29], [9.66, 0.28, 0.23], [7.49, 11.88, 5.04], [5.28, 3.06, 5.16], [11.3, 3.57, 11.79], [4.61, 3.21, 0.13], [8.25, 9.39, 11.11], [1.82, 9.93, 8.53], [10.07, 6.88, 11.44], [2.03, 0.74, 11.79], [7.41, 2.76, 2.41], [11.5, 10.17, 2.9], [3.7, 6.05, 3.18], [2.23, 3.36, 9.52]], "Zr": [[10.51, 2.01, 3.36], [7.78, 3.25, 10.9], [11.52, 5.74, 3.2], [3.67, 6.99, 8.0], [2.23, 4.37, 6.24], [4.51, 0.24, 2.94], [10.92, 1.16, 9.02], [8.25, 6.16, 8.18], [1.09, 7.97, 5.28], [0.28, 9.59, 11.53]]}}, "density": {"method": "The volume that VASP's r²SCAN+rVV10 gave after the learned potential's quench.", "known_error": "It was 4% from the measured density (root mean square) in 45 oxide glasses and dense films.", "g_per_cm3": 5.34}, "thermal_conductivity": {"method": "Calculated by the harmonic theory of Allen and Feldman, in r²SCAN+rVV10 without spin, by our plane-wave PAW DFT code. That relaxed the cell's atoms again at its volume, to 0.003 eV/Å, and found its force constants by perturbation theory, at 500 eV and Γ. They were interpolated to 4×4×4 wavevectors, with the long-ranged forces of the Born charges. A mode's diffusivity sums its couplings to the others by the heat flux, and we gave that sum's delta function a Gaussian's standard deviation of 0.82 meV, which is four spacings of the lower half of the modes. The modes have Bose–Einstein statistics, and the structure is frozen at every temperature. Anharmonicity, the long free paths of sound waves, any electrons' heat and a film's interfaces are left out.", "known_error": "It usually reads low, and it failed its check on films. For about 55 bulk oxide glasses at room temperature, it gave a median 0.8 of the measured value, and 0.65 to 1.1 for eight in ten. About a quarter of those were measured as diffusivities, which we multiplied by our own heat capacities. For 19 oxide and nitride films the median was 0.8 too, but that range was 0.5 to 1.6, and it predicted the changes between one laboratory's films no better than assuming none. In–Zn and In–Ga–Zn oxides read 0.45 to 0.75, and no oxide of Hf or Zr could be checked. Other temperatures are nearly unchecked, and the cold values can be much lower still, as Si₃N₄'s was at 100 K.", "cautions": ["Some of these results are doubtful; see the notes after them."], "at_300_k_w_per_m_k": 0.754, "along_x_y_and_z_at_300_k_w_per_m_k": [0.773, 0.738, 0.753], "by_temperature_w_per_m_k": {"100 K": 0.454, "150 K": 0.583, "200 K": 0.665, "250 K": 0.719, "300 K": 0.754, "400 K": 0.796, "500 K": 0.818, "600 K": 0.831}, "notes_on_the_results": {"cautions": ["In this cell, the Bragg reflections are near or over our limit for a glass, so there may be some crystalline order."]}}, "dielectric_response": {"method": "Perturbation theory in r²SCAN+rVV10 by our DFT code, on a shifted 2×2×2 mesh, with the ions' part from the harmonic modes at Γ. One soft mode can dominate that part in a cell.", "known_error": "These weren't themselves checked against measurements. In 356 oxide cells both constants were a median 2% above those of a method in VASP, whose static constant erred by about 25% against measured oxides. That one was 1.6 to 1.8 times too high for five of nine films with much La or Zr, and only 0.4 to 0.6 of the four highest measured constants, those of Nb₂O₅, SrTa₂O₆, LaLuO₃ and a bismuth borate.", "electronic_dielectric_constant": 3.9, "static_dielectric_constant": 27.1, "mean_born_charges_e": {"La": 3.99, "O": -2.48, "Sr": 2.48, "Zr": 4.54}}, "notes_on_the_results": {"remarks": ["1 of the 6 melts showed Bragg peaks at first, and ended amorphous only when cooled again, faster."]}, "run_times": ["r²SCAN+rVV10 relaxation, perturbation theory with a field and Allen–Feldman sums in our DFT code (100 atoms): 733 s on 16 vCPUs (AMD EPYC)."]}